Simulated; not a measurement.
{"material": "amorphous SiO₂/largely crystalline HfO₂ with an oxide layer of 75% Rb and 25% U", "family": "dipole layers between amorphous silica and largely crystalline hafnia", "design": {"dopant": "Rb", "codopant": "U", "share": 25}, "added_cations_1e14_per_cm2": {"Rb": 5.44, "U": 1.81}, "method": "Learned potentials made this structure. NEP89 quenched the two films, and PET-MAD relaxed them, and then, with every mass set to 25 u, melted the middle of the stack at 5000 K, held it at 3200 K for 4.5 ps, cooled it to 1400 K in 9 ps and then to 100 K, and relaxed it. r²SCAN at 500 eV (PAW, Γ point, dipole correction) then relaxed it for up to 12 steps, towards 0.12 eV/Å. Atoms tagged 0 stayed where the potentials put them, and those tagged 2 moved as one body. The undoped stacks' and crystalline oxides' values were calculated beforehand in the DFT code, with the same PAW files. A threshold shift is the vacuum step of a blank, which is the same stack with a layer of HfO₂, less this stack's.", "check_against_measurements": "This method missed its check: for six elements, differences between mean shifts were 0.32 V off, where 0.25 was allowed and predicting no change gives 0.44. That supports a large change's direction, and not its size. The other quantities are unchecked. No measured shift was compared for Rb. No measured shift was compared for U.", "limits": "There is no silicon channel, gate metal or fixed charge, and the layer was put at the interface by hand. The potentials have no explicit long-range electrostatics. PET-MAD's energies favour large dipoles more than r²SCAN's do, so it probably exaggerates differences between layers. The slab's free faces can set its gap. The melt's height is fixed by an assumed volume for each oxide, which the added thickness mostly repeats.", "note": "This is one small glass. Its step scatters from glass to glass by 0.6 to 1.2 V, depending on the layer, so only the mean of many is a prediction. A state's shares are as the DFT code divides it among the atoms, and another division would give other shares.", "zero_of_the_shifts": "The blank only adds HfO₂ to HfO₂, which should shift nothing, yet its vacuum step lies 0.26 ± 0.05 V from that of the stack with no layer, for an unknown cause. So the zero of these shifts is unsure by about that much, and those from the blank were mostly more negative than the measured ones.", "threshold_shift_of_all_cells_V": {"mean": -1.321, "standard_error": 0.109, "cells": 113, "mean_from_the_stack_with_no_layer": -1.048}, "r2SCAN": {"vacuum_step_hafnia_less_silica_eV": 0.285, "slab_gap_eV": 1.523, "highest_filled_state_shares": {"O": 0.96, "Si": 0.0, "Hf": 0.04, "U": 0.0, "Rb": 0.0}, "lowest_empty_state_shares": {"O": 0.08, "Si": 0.0, "Hf": 0.0, "U": 0.92, "Rb": 0.0}, "threshold_shift_V": -1.809, "largest_force_left_eV_per_angstrom": 0.067, "dopants": {"Rb": {"effective_coordination_number": 4.93, "oxygen_bond_angstrom": 2.89, "share_of_its_oxygens_on_Si": 0.45, "share_of_its_oxygens_on_Hf": 0.48}, "U": {"effective_coordination_number": 4.19, "oxygen_bond_angstrom": 2.003, "share_of_its_oxygens_on_Si": 0.2, "share_of_its_oxygens_on_Hf": 0.6}}, "Si_O_Si_bridges": 46, "oxygens_on_one_Si": 5, "O_O_bonds": 0}, "structure_from_the_learned_potentials": {"cell_angstrom": [10.5, 10.5, 30.0], "elements": "O Si Si O O O Si O O O O Si O Si Si O Si Si O O O Si Si O O O O O O O O O Si O O O Si Si O O O Si O O O O Si O Si O Si O O O O Si O O Si Si O O Si Si O O Si O Si O O O Hf O O Hf O O Hf O O O Hf Hf Hf O O Hf O O Hf O O Hf O O O Hf O O O O O O Hf Hf O O O O O O O O O O O Hf Hf O O O O O O Hf Hf O O Hf O O Hf Hf Hf O O O O Hf O Hf Hf Hf O O O U Rb Rb Rb Rb O Rb Rb O U O O O O", "tags": "11011110011110101111101110110111100101000000001100000110011111001001000012212211222112212211122211111112211121121222122111212212221122222111122111111111111111111", "positions_angstrom": [[4.137, 7.2, 12.117], [1.874, 8.156, 9.462], [0.545, 3.571, 8.936], [1.652, 2.63, 9.621], [10.315, 4.438, 10.098], [8.499, 2.827, 11.985], [4.603, 0.742, 11.555], [4.433, 6.752, 5.35], [5.133, 9.379, 5.846], [8.568, 9.889, 10.797], [4.891, 5.562, 9.595], [9.665, 5.688, 10.854], [9.82, 0.718, 12.748], [8.955, 9.348, 6.986], [6.362, 0.528, 14.007], [5.259, 4.156, 5.406], [0.468, 7.976, 11.952], [8.842, 9.958, 12.414], [1.836, 8.452, 12.651], [5.009, 1.886, 10.236], [8.469, 5.331, 11.886], [8.358, 6.497, 8.24], [3.319, 8.573, 11.904], [6.27, 4.242, 12.719], [3.024, 1.423, 11.606], [4.256, 7.725, 7.787], [8.946, 6.631, 9.738], [0.23, 6.374, 11.853], [6.817, 6.023, 8.163], [5.559, 1.276, 12.768], [9.691, 8.602, 12.732], [9.891, 1.486, 10.224], [5.883, 0.78, 9.454], [9.848, 2.943, 7.962], [9.446, 10.3, 8.2], [5.57, 10.15, 10.587], [4.066, 5.213, 5.784], [2.216, 2.737, 11.148], [5.896, 3.523, 7.816], [5.955, 1.586, 5.89], [10.474, 4.151, 5.673], [6.244, 3.152, 6.27], [1.408, 8.662, 8.023], [2.59, 8.597, 5.782], [10.284, 9.016, 6.061], [8.441, 7.936, 7.56], [7.465, 4.053, 11.669], [0.798, 2.721, 12.101], [6.064, 0.06, 6.504], [7.864, 3.404, 6.083], [1.165, 8.214, 6.49], [2.559, 4.74, 5.336], [1.379, 4.453, 7.839], [7.452, 1.17, 9.253], [2.948, 4.133, 11.367], [1.242, 4.994, 6.287], [0.971, 6.608, 6.319], [2.449, 6.624, 9.31], [9.883, 2.01, 11.757], [8.849, 0.44, 9.561], [4.011, 9.884, 12.468], [7.028, 4.152, 10.101], [9.262, 3.897, 6.748], [3.867, 6.323, 8.576], [3.036, 8.89, 10.305], [5.434, 0.229, 8.004], [4.122, 8.143, 6.189], [0.544, 8.364, 10.376], [6.134, 4.733, 8.877], [9.126, 5.378, 7.39], [7.634, 10.082, 6.347], [3.843, 5.244, 7.383], [3.916, 4.765, 16.6], [5.572, 7.675, 22.848], [5.57, 10.398, 22.654], [1.109, 4.774, 18.0], [9.071, 7.674, 22.846], [7.323, 5.188, 24.609], [10.374, 2.145, 19.256], [7.399, 2.352, 17.957], [9.074, 10.398, 22.654], [0.321, 2.748, 24.659], [9.071, 3.895, 24.236], [8.992, 5.37, 20.407], [6.255, 3.591, 14.818], [3.82, 5.189, 24.609], [9.069, 2.424, 22.846], [2.009, 7.4, 20.321], [3.82, 7.997, 24.661], [7.321, 2.747, 24.664], [8.325, 4.057, 17.588], [1.908, 1.439, 19.061], [2.328, 9.042, 19.088], [9.073, 9.144, 24.237], [0.322, 7.996, 24.66], [0.322, 10.439, 24.611], [9.666, 5.568, 18.399], [9.301, 10.052, 20.65], [1.936, 5.068, 16.227], [9.571, 0.354, 18.861], [7.299, 6.304, 21.021], [5.01, 3.625, 20.021], [0.272, 1.124, 21.055], [0.32, 5.189, 24.609], [2.072, 3.894, 24.235], [6.585, 2.254, 19.701], [3.776, 9.159, 21.064], [7.632, 8.975, 20.394], [7.321, 10.437, 24.611], [7.765, 4.509, 15.735], [3.749, 6.399, 20.901], [9.073, 5.148, 22.651], [4.772, 5.812, 17.974], [2.072, 10.397, 22.654], [5.572, 5.149, 22.653], [5.572, 2.424, 22.848], [3.567, 1.365, 21.025], [5.572, 3.895, 24.236], [7.321, 6.56, 23.135], [10.24, 3.185, 17.479], [7.135, 1.84, 14.608], [5.6, 0.535, 19.335], [2.072, 2.423, 22.846], [7.512, 1.109, 21.047], [3.822, 2.748, 24.662], [3.821, 1.308, 23.137], [2.972, 3.007, 19.972], [7.322, 7.996, 24.663], [2.07, 5.148, 22.652], [2.072, 9.144, 24.236], [2.967, 3.665, 18.106], [1.775, 6.483, 18.66], [0.32, 6.559, 23.135], [5.572, 9.145, 24.237], [0.32, 1.308, 23.136], [2.071, 7.675, 22.844], [3.821, 10.438, 24.612], [4.971, 5.538, 14.924], [2.3, 5.8, 13.596], [2.086, 10.443, 20.469], [1.114, 3.796, 19.909], [7.32, 1.309, 23.137], [3.821, 6.56, 23.135], [5.498, 5.759, 19.84], [5.53, 10.198, 15.047], [5.08, 3.186, 16.315], [8.877, 3.358, 20.008], [5.678, 9.326, 20.609], [0.092, 8.419, 17.536], [6.64, 7.749, 11.247], [10.45, 4.587, 14.285], [2.333, 0.838, 14.107], [7.202, 4.986, 18.945], [6.116, 7.802, 16.318], [4.141, 0.718, 17.108], [0.493, 9.01, 20.766], [3.922, 5.143, 13.018], [5.568, 7.836, 19.343], [7.501, 9.991, 13.272], [0.207, 6.414, 20.972], [3.907, 3.423, 13.887]]}, "structure_after_r2SCAN": {"cell_angstrom": [10.5, 10.5, 30.0], "elements": "O Si Si O O O Si O O O O Si O Si Si O Si Si O O O Si Si O O O O O O O O O Si O O O Si Si O O O Si O O O O Si O Si O Si O O O O Si O O Si Si O O Si Si O O Si O Si O O O Hf O O Hf O O Hf O O O Hf Hf Hf O O Hf O O Hf O O Hf O O O Hf O O O O O O Hf Hf O O O O O O O O O O O Hf Hf O O O O O O Hf Hf O O Hf O O Hf Hf Hf O O O O Hf O Hf Hf Hf O O O U Rb Rb Rb Rb O Rb Rb O U O O O O", "tags": "11011110011110101111101110110111100101000000001100000110011111001001000012212211222112212211122211111112211121121222122111212212221122222111122111111111111111111", "positions_angstrom": [[4.104, 7.148, 12.175], [1.854, 8.134, 9.465], [0.545, 3.571, 8.936], [1.65, 2.646, 9.648], [10.301, 4.432, 10.093], [8.469, 2.798, 11.968], [4.568, 0.7, 11.543], [4.433, 6.752, 5.35], [5.133, 9.379, 5.846], [8.528, 9.87, 10.799], [4.887, 5.562, 9.59], [9.647, 5.669, 10.864], [9.774, 0.692, 12.752], [8.955, 9.348, 6.986], [6.328, 0.568, 14.004], [5.259, 4.156, 5.406], [0.436, 7.963, 11.952], [8.792, 9.942, 12.423], [1.801, 8.416, 12.666], [4.968, 1.855, 10.227], [8.456, 5.309, 11.896], [8.358, 6.497, 8.24], [3.288, 8.519, 11.931], [6.298, 4.23, 12.804], [2.99, 1.375, 11.617], [4.256, 7.725, 7.787], [8.933, 6.62, 9.746], [0.218, 6.359, 11.855], [6.817, 6.023, 8.163], [5.52, 1.264, 12.743], [9.642, 8.577, 12.721], [9.886, 1.459, 10.231], [5.867, 0.764, 9.462], [9.848, 2.943, 7.962], [9.446, 10.3, 8.2], [5.553, 10.12, 10.576], [4.066, 5.213, 5.784], [2.189, 2.711, 11.194], [5.896, 3.523, 7.816], [5.955, 1.586, 5.89], [10.474, 4.151, 5.673], [6.244, 3.152, 6.27], [1.408, 8.662, 8.023], [2.59, 8.597, 5.782], [10.284, 9.016, 6.061], [8.441, 7.936, 7.56], [7.445, 4.035, 11.697], [0.762, 2.702, 12.116], [6.064, 0.06, 6.504], [7.864, 3.404, 6.083], [1.165, 8.214, 6.49], [2.559, 4.74, 5.336], [1.379, 4.453, 7.839], [7.439, 1.157, 9.261], [2.931, 4.094, 11.482], [1.242, 4.994, 6.287], [0.971, 6.608, 6.319], [2.431, 6.606, 9.283], [9.857, 1.981, 11.767], [8.835, 0.421, 9.569], [4.007, 9.83, 12.458], [6.984, 4.146, 10.133], [9.262, 3.897, 6.748], [3.867, 6.323, 8.576], [3.021, 8.833, 10.328], [5.434, 0.229, 8.004], [4.122, 8.143, 6.189], [0.521, 8.352, 10.374], [6.134, 4.733, 8.877], [9.126, 5.378, 7.39], [7.634, 10.082, 6.347], [3.843, 5.244, 7.383], [4.077, 4.809, 16.843], [5.809, 7.672, 23.038], [5.808, 10.395, 22.844], [1.276, 4.783, 18.214], [9.308, 7.671, 23.036], [7.56, 5.185, 24.799], [10.603, 2.09, 19.427], [7.662, 2.278, 18.096], [9.311, 10.395, 22.845], [0.558, 2.745, 24.849], [9.309, 3.892, 24.426], [9.262, 5.29, 20.649], [6.383, 3.664, 14.974], [4.058, 5.186, 24.8], [9.307, 2.421, 23.036], [2.222, 7.406, 20.503], [4.058, 7.994, 24.851], [7.558, 2.744, 24.855], [8.521, 4.012, 17.764], [2.14, 1.469, 19.261], [2.55, 9.063, 19.263], [9.31, 9.142, 24.428], [0.559, 7.994, 24.851], [0.56, 10.436, 24.802], [9.789, 5.534, 18.605], [9.556, 10.007, 20.86], [2.106, 5.107, 16.434], [9.82, 0.293, 19.052], [7.568, 6.245, 21.16], [5.151, 3.655, 20.248], [0.499, 1.109, 21.235], [0.558, 5.186, 24.8], [2.309, 3.892, 24.426], [6.887, 2.432, 19.877], [4.046, 9.198, 21.212], [7.87, 8.968, 20.671], [7.558, 10.434, 24.802], [7.928, 4.472, 15.904], [3.955, 6.38, 21.063], [9.31, 5.145, 22.842], [5.039, 5.853, 18.158], [2.31, 10.394, 22.845], [5.809, 5.146, 22.843], [5.809, 2.421, 23.039], [3.807, 1.381, 21.209], [5.809, 3.892, 24.426], [7.558, 6.557, 23.326], [10.445, 3.171, 17.649], [7.123, 1.871, 14.583], [5.839, 0.646, 19.455], [2.309, 2.42, 23.037], [7.647, 1.101, 21.207], [4.059, 2.745, 24.852], [4.058, 1.305, 23.328], [3.164, 3.05, 20.232], [7.559, 7.993, 24.853], [2.308, 5.145, 22.843], [2.309, 9.141, 24.427], [3.155, 3.737, 18.342], [1.941, 6.506, 18.837], [0.558, 6.556, 23.325], [5.81, 9.142, 24.428], [0.557, 1.306, 23.326], [2.308, 7.672, 23.035], [4.059, 10.436, 24.803], [5.05, 5.488, 15.02], [2.365, 5.762, 13.725], [2.338, 10.45, 20.66], [1.266, 3.803, 20.105], [7.558, 1.306, 23.328], [4.058, 6.557, 23.325], [5.716, 5.784, 20.078], [5.443, 10.3, 15.058], [5.201, 3.218, 16.439], [9.086, 3.254, 20.211], [5.936, 9.518, 20.747], [0.381, 8.496, 17.662], [6.607, 7.716, 11.31], [10.617, 4.498, 14.495], [2.734, 0.844, 14.322], [7.3, 4.651, 19.229], [6.035, 8.002, 16.567], [4.291, 0.832, 17.351], [0.75, 8.991, 20.976], [3.964, 5.097, 13.103], [5.816, 7.889, 19.622], [7.454, 9.992, 13.29], [0.436, 6.39, 21.159], [3.903, 3.404, 13.965]]}, "run_times": ["melt and quench of 2 cells with the learned potential PET-MAD, 64 runs (161 atoms): 2,244 to 7,553 s each on 4 vCPUs (AMD EPYC, Intel Xeon).", "r²SCAN relaxation, 122 runs (161 atoms): 326 to 2,683 s each on 16 vCPUs (AMD EPYC, Intel Xeon).", "HSE06 single point, 2 runs (161 atoms): 611 to 837 s each on 16 vCPUs (AMD EPYC)."]}